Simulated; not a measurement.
{"formula": "Rb2LiGaAs2", "space_group": "Ibam", "property": "band gap", "method": {"name": "HSE06, without phonons or spin–orbit coupling, but for the values that name the coupling", "program": "dft", "known_error": "In our tests on 150 semiconductors to which it gave 1 to 4 eV, HSE06 missed the measured gap by 0.3 eV on average, and was up to about 1 eV too narrow in ionic ones."}, "notes": ["In our tests on 16 gaps under 4 eV, HSE06 with the coupling was 0.2 eV narrower than measured on average, and it can be 1 eV narrower in an ionic crystal.", "Coordinates of k are in the reciprocal axes of the conventional cell."], "values": {"band_gap_eV": 1.79, "gap_type": "indirect", "valence_top_at": "zone-boundary point k = (0, 1, 0)", "conduction_bottom_at": "Γ", "least_direct_gap_eV": 1.84, "least_direct_gap_at": "Γ", "band_gap_with_spin_orbit_eV": 1.74}, "structure": {"cell": {"a": 6.392, "b": 15.546, "c": 6.399}, "sites": [["Rb", "8j", 0.232, 0.1723, 0], ["Li", "4a", 0, 0, 0.25], ["Ga", "4b", 0.5, 0, 0.25], ["As", "8j", 0.2234, 0.4129, 0]], "relaxed_in": "r²SCAN+rVV10", "starting_structure": "a calculated one, made by putting other elements into a structure from the Materials Project or the Crystallography Open Database and relaxing it with the learned potential PET-OMat"}, "ground_state": {"method": "r²SCAN+rVV10", "program": "dft", "energy_above_hull_meV_per_atom": 0, "band_gap_eV": 1.46, "magnetic_order": "none"}, "notes_on_the_results": {"notes": ["The gap with spin–orbit coupling is HSE06's, less the 0.05 eV that the coupling takes from the gap in r²SCAN on this structure."]}, "run_times": {"this_property": ["HSE06 single point with band energies (12 atoms, 64 k-points, bands at 7 k-points): 49 s on 16 vCPUs (Intel Xeon).", "r²SCAN single point, 2 runs (12 atoms): 10 s (32 k-points) and 19 s (120 k-points) on 4 vCPUs (Intel Xeon).", "r²SCAN single point with band energies, 3 runs (12 atoms, 32 k-points): from 15 s (bands at 15 k-points) to 27 s (bands at 48 k-points) on 4 vCPUs (Intel Xeon), summing to 59 s.", "r²SCAN+SOC single point with band energies (12 atoms, 32 k-points, with a search for the band edges over many further k-points): 8 s on 16 vCPUs (AMD EPYC).", "Together these used 21 vCPU-minutes.", "Of these, the runs added for a study of the band edges with spin–orbit coupling (methods run: r²SCAN, r²SCAN+SOC) used 8.0 vCPU-minutes.", "A calculation may also rest on runs that weren't added for it."]}}